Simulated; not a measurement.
{"formula": "Rb2Na3ReO6", "space_group": "C2/m", "property": "point defect", "of": {"defect": "Na on Rb's site"}, "method": {"name": "DD-RSH-CAM supercell at one k-point, with the atoms held where r²SCAN left them after a search in PBEsol, and corrected for its size", "program": "VASP 6.6.1, with our DFT code for the band gap and the permittivities, and pydefect 0.10.1 for the correction"}, "notes": ["Charges from +2 to −2 were calculated, in a supercell of 48 atoms whose images lie 9.6 Å apart. There, at one mean-value k-point, away from Γ, VASP relaxed 16 defect structures with PBEsol, and then, with r²SCAN, the best at each charge that the defect held. A relaxation stops, often at its first step in the second functional, once it is predicted to gain under 4 meV more in the first or 8 meV in the second, and that gain is counted. One that runs out of steps may have up to 50 meV left. The size correction (after Kumagai and Oba) uses a static permittivity of 10.0 to 17.6 by axis.", "An electron that might trap itself beside it wasn't sought. This Na has no valence electron left to give once the defect's charge is 0, so at +2 the further holes are on the host's atoms. Only the nearest neighbours are listed, so longer bonds may be left out.", "The remaining notes are on the crystal's structure and ground state.", "The gap in r²SCAN is typically 20 to 30% too narrow, by our tests."], "caution": "Some of these results are doubtful; see the notes after them.", "values": {"host_band_gap_eV": 5.22, "stable_charges": [2, 1, 0, -1], "transition_levels": [{"charges": "+2/+1", "above_valence_band_eV": 2.34, "below_conduction_band_eV": 2.88}, {"charges": "+1/0", "above_valence_band_eV": 2.7, "below_conduction_band_eV": 2.52}, {"charges": "0/-1", "above_valence_band_eV": 4.49, "below_conduction_band_eV": 0.73}]}, "structure": {"cell": {"a": 5.78, "b": 10.392, "c": 6.466, "beta": 115.15}, "sites": [["Rb", "4g", 0, 0.3251, 0], ["Na", "2a", 0, 0, 0], ["Na", "4h", 0, 0.1659, 0.5], ["Re", "2d", 0, 0.5, 0.5], ["O", "4i", 0.3033, 0, 0.6673], ["O", "8j", 0.2179, 0.371, 0.6952]], "relaxed_in": "r²SCAN", "starting_structure": "a calculated one from the Open Quantum Materials Database"}, "ground_state": {"method": "r²SCAN", "program": "our DFT code", "energy_above_hull_meV_per_atom": 43, "magnetic_order": "none"}, "notes_on_the_results": {"notes": ["VASP then ran DD-RSH-CAM on five of the defect's structures and on the perfect cell, with the atoms held. Those are the states that were stable in r²SCAN or might become so, and the hybrid hasn't tested any other charge. The valence-band top is the perfect cell's highest level, moved by r²SCAN's step from its k-point to the true top, and the gap of 5.2 eV is DD-RSH-CAM's by our DFT code. These values leave out spin–orbit coupling, which narrows the ground state's gap by 0.05 eV. DD-RSH-CAM's share of exact exchange falls from 100% at short range to 29% at long range, which is the inverse of the crystal's electronic permittivity, and is half way between at 0.4 Å. Where a band edge is made of d levels whose shell isn't full, DD-RSH-CAM's gap can be far too wide: by 1 to 3 eV in the monoxides from MnO to NiO (Liu et al., 2020, J. Phys.: Condens. Matter 32, 015502). In our tests it is 0.7 eV too wide in TiO₂, whose shell is empty, and in LiCoO₂, whose cobalt has no moment, it is 6.5 eV where HSE06 gives 4.2.", "As the Fermi level rises through the gap, the defect's charge goes from +2 to +1, then 0, then −1. (+2/+1) lies 2.34 eV above the valence-band top and 2.88 eV below the conduction-band bottom. (+1/0) lies 2.70 eV above the valence-band top and 2.52 eV below the conduction-band bottom. (0/−1) lies 4.49 eV above the valence-band top and 0.73 eV below the conduction-band bottom.", "Counting from the valence-band top, the study from r²SCAN's energies, in HSE06's gap of 3.5 eV, has (+2/+1) unsettled at 0.60 eV; (+1/0) at 1.23 eV. That puts (+1/0) 2.31 eV below HSE06's conduction-band bottom. That study's energy at a charge of +1 isn't plain r²SCAN's, whose self-interaction tends to spread a carrier. The trapped hole's energy is taken from its orbital, as calculated in the same structure without that carrier.", "At a charge of 0, it has 6 O at 2.37 to 2.91 Å, where Rb had 6 O at 2.67 to 2.82 Å. At a charge of −1, with one unpaired electron and 76% of the atoms' spin on one Re, it has 6 O at 2.41 to 2.87 Å, where Rb had 6 O at 2.67 to 2.82 Å. At a charge of +1, with one unpaired electron and 84% of the atoms' spin on two O, it has 6 O at 2.33 to 2.92 Å, where Rb had 6 O at 2.67 to 2.82 Å. At a charge of +2, it has 6 O at 2.30 to 3.02 Å, where Rb had 6 O at 2.67 to 2.82 Å, and lies 0.5 Å off the site, and 2 O atoms have moved 0.7 to 0.8 Å towards the defect's site, and two O have formed a bond of 1.52 Å.", "At a charge of −1, DD-RSH-CAM leaves a force of 2.1 eV/Å, net of any in the perfect cell, on an atom, so that state might gain up to some tenths of an eV by relaxing. With self-interaction taken out, the study in r²SCAN traps a hole 1.23 eV from the valence-band top, at a charge of +1. Methods can differ by half an eV or more on such a carrier, even on one structure.", "In the study in r²SCAN, the last hole at a charge of +2 is bound hardly more deeply, if at all, than one that traps itself in the perfect crystal, which gains 1.04 eV with its self-interaction avoided. So it may belong or pass to the host, and that charge may not be stable. In the study in r²SCAN, the last electron at a charge of −1 is bound hardly more deeply, if at all, than one that traps itself in the perfect crystal, which gains 0.60 eV with its self-interaction avoided. So it may belong or pass to the host, and that charge may not be stable."], "on_the_method": {"known_error": "This sort of defect wasn't checked systematically, but donors' levels deeper than 0.1 eV were 0.4 eV from measured ones on average, and anion vacancies' 0.2 eV."}}, "run_times": {"this_property": ["Our DFT code, r²SCAN DFPT permittivity and Born charges with their ground state (12 atoms, 100 k-points, further k-points of its own for the field's response): 48 s on 16 vCPUs (Intel Xeon).", "Our DFT code, RPA@r²SCAN dielectric matrix at one q-point with its ground state (12 atoms, 3 k-points, 733 empty bands, 150 eV screening cutoff): 29 s on 16 vCPUs (Intel Xeon).", "Our DFT code, DD-RSH-CAM single point (12 atoms, 4×4×4 k-mesh): 57 s on 16 vCPUs (Intel Xeon).", "Our DFT code, r²SCAN single point (12 atoms, 4×4×4 k-mesh): 11 s on 4 vCPUs (Intel Xeon).", "Our DFT code, HSE06 single point (12 atoms, 4×4×4 k-mesh): 22 s on 16 vCPUs (AMD EPYC).", "Our DFT code, r²SCAN single point with band energies (12 atoms, 5×5×5 k-mesh, bands at 4 k-points): 13 s on 4 vCPUs (Intel Xeon).", "Our DFT code, r²SCAN DFPT Γ-point phonons, permittivity and Born charges with their ground state (12 atoms, 100 k-points, further k-points of its own for the field's response): 41 s on 16 vCPUs (Intel Xeon).", "pydefect, finite-size charge corrections, 27 runs: 2 to 3 s each on 4 vCPUs, summing to 61 s.", "Its runs, timed or not, include those on the perfect crystal, and the semilocal search for the defect's structures."]}}